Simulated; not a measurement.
{"formula": "La4GeBiSe2", "space_group": "P2/m", "property": "electric field gradients and quadrupole couplings", "method": {"name": "r²SCAN+rVV10", "program": "dft", "known_error": "In our tests on 74 crystals, 83 quadrupole couplings of various elements lay typically 10% from the measured ones, and within 25% four times in five, though small ones can be far off."}, "notes": ["The gradients are for atoms at rest. Vzz is the tensor's principal value of largest size. A coupling is the size of eQVzz/h, for the isotope's tabulated quadrupole moment Q (Stone, IAEA, INDC(NDS)-0833, 2021, and for Bi arXiv:2503.19488). A site's number counts its element's sites in the structure's order. The gradients are calculated with harder PAW data than usual, which can change the gradients at elements other than Bi by about a tenth.", "Spin–orbit coupling is left out, which can move the gradients at and beside Bi. In our tests it moved some heavy elements' by next to nothing, and Bi's in Bi₂Se₃ by over half."], "caution": "Some of these results are doubtful; see the notes after them.", "structure": {"cell": {"a": 7.617, "b": 4.452, "c": 7.76, "beta": 109.58}, "sites": [["La", "2m", 0.2539, 0, 0.764], ["La", "2n", 0.2462, 0.5, 0.2378], ["Ge", "1a", 0, 0, 0], ["Bi", "1f", 0, 0.5, 0.5], ["Se", "1e", 0.5, 0.5, 0], ["Se", "1g", 0.5, 0, 0.5]], "relaxed_in": "r²SCAN+rVV10", "starting_structure": "a calculated one from the Alexandria database"}, "values": {"sites": {"La1": {"Vzz_1e21_V_per_m2": 1.3, "asymmetry": 1.0, "isotope": "139La", "quadrupole_coupling_size_MHz": 6.46, "highest_NQR_line_MHz": 1.24}, "La2": {"Vzz_1e21_V_per_m2": 1.6, "asymmetry": 0.49, "isotope": "139La", "quadrupole_coupling_size_MHz": 7.99, "highest_NQR_line_MHz": 1.67}, "Ge": {"Vzz_1e21_V_per_m2": 1.1, "asymmetry": 0.51, "isotope": "73Ge", "quadrupole_coupling_size_MHz": 5.23, "highest_NQR_line_MHz": 0.853}, "Bi": {"Vzz_1e21_V_per_m2": 5.01, "asymmetry": 0.89, "Vzz_axis": "at 51° to its shortest bond (to La)", "isotope": "209Bi", "quadrupole_coupling_size_MHz": 51.1, "highest_NQR_line_MHz": 7.95}, "Se1": {"Vzz_1e21_V_per_m2": -2.33, "asymmetry": 0.31}, "Se2": {"Vzz_1e21_V_per_m2": -2.93, "asymmetry": 0.53}}}, "ground_state": {"method": "r²SCAN+rVV10", "program": "dft", "energy_above_hull_meV_per_atom": 46, "magnetic_order": "none"}, "notes_on_the_results": {"notes": ["By Löwdin's projections, Bi's p orbital along the axis of Vzz holds 1.28 electrons, and the two across it 1.26 each on average. These counts move charge from anions to cations, so they compare only between sites with like neighbours, and to about 0.03 electron. In our tests an imbalance of under 0.2 electron followed the gradient poorly.", "At La1, La2, Ge, Se1 and Se2, a coarser mesh of k-points may change the gradient by up to a quarter, or by 0.04 × 10²¹ V/m² where it is small.", "Where the asymmetry is near 1, Vzz's sign and axis say little."]}, "run_times": {"this_property": ["r²SCAN+rVV10 single point with electric field gradients, 2 runs (8 atoms, 800 eV cutoff): 65 s (770 k-points) and 2.5 min (1,584 k-points) on 16 vCPUs (AMD EPYC).", "r²SCAN+rVV10 single point (8 atoms, 378 k-points): 27 s on 16 vCPUs (AMD EPYC).", "Together these used 64 vCPU-minutes."]}}